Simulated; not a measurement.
{"formula": "Sr2FeO3F", "space_group": "P4/nmm", "property": "infrared spectrum", "method": {"name": "r²SCAN+U (U = 2.5 eV on Fe), from the harmonic vibrations at Γ and the Born charges, with those charges from Berry phases, and with the electronic permittivity in HSE06", "program": "dft", "known_error": "In our tests of r²SCAN on 200 measured infrared and Raman lines of 41 crystals, half of the frequencies were within 1.6% and nine in ten within 7%, soft ones worst, but no intensity was compared with a measurement; none of those tests was on a magnet."}, "notes": ["In our tests HSE06's electronic permittivity was 5% below the measured one in MnO, and 7 to 25% below PBEsol+U's in four oxides.", "By symmetry, the optical modes are 6A1g + B1g + 7Eg, seen in Raman spectra alone; 5A2u + 6Eu, seen in infrared spectra alone; and B2u, seen in neither.", "The magnetic order has less symmetry than the atoms, and the modes are averaged over its domains, so any splitting that it causes is left out.", "The lines are at their harmonic, transverse frequencies. Stability away from Γ wasn't calculated. Intensities are areas, averaged over directions and for a mole of the formula as it's written. A relative one has the largest as 100, and is null where symmetry forbids the line. Brackets give the direction of the field that is absorbed. Only the main shares of the kinetic energy are given. A line with no motion named may still stretch bonds.", "The remaining notes are on the crystal's structure and ground state.", "In our tests on oxides, the gap in r²SCAN with a U missed measured ones by 0.5 eV on average, and was about as often too wide as too narrow.", "r²SCAN+U can choose the wrong magnetic order, or give one to a crystal that really has none."], "values": {"infrared_active_lines": 11, "strongest_line_cm-1": 326, "its_intensity_km_per_mol": 1669, "total_intensity_km_per_mol": 4483, "highest_polar_longitudinal_frequency_cm-1": 677, "lines": [{"frequency_cm-1": 56, "symmetry": "Eg", "relative_intensity": null, "raman_active": true, "kinetic_energy": "Sr 68%, Fe 18%"}, {"frequency_cm-1": 87, "symmetry": "Eu (⊥ c)", "relative_intensity": 12, "raman_active": false, "kinetic_energy": "F 83%, Sr 17%"}, {"frequency_cm-1": 98, "symmetry": "Eu (⊥ c)", "relative_intensity": 4, "raman_active": false, "kinetic_energy": "Sr 90%"}, {"frequency_cm-1": 107, "symmetry": "Eg", "relative_intensity": null, "raman_active": true, "kinetic_energy": "Sr 93%"}, {"frequency_cm-1": 138, "symmetry": "A1g", "relative_intensity": null, "raman_active": true, "kinetic_energy": "Sr 46%, Fe 33%, O 22%"}, {"frequency_cm-1": 143, "symmetry": "Eg", "relative_intensity": null, "raman_active": true, "kinetic_energy": "F 75%"}, {"frequency_cm-1": 144, "symmetry": "A2u (∥ c)", "relative_intensity": 3, "raman_active": false, "kinetic_energy": "Sr 73%, F 22%"}, {"frequency_cm-1": 169, "symmetry": "Eu (⊥ c)", "relative_intensity": 23, "raman_active": false, "kinetic_energy": "O 46%, Sr 28%, Fe 24%"}, {"frequency_cm-1": 183, "symmetry": "Eg", "relative_intensity": null, "raman_active": true, "kinetic_energy": "Fe 30%, O 29%, Sr 21%"}, {"frequency_cm-1": 186, "symmetry": "A1g", "relative_intensity": null, "raman_active": true, "kinetic_energy": "Sr 80%, Fe 18%"}, {"frequency_cm-1": 206, "symmetry": "A2u (∥ c)", "relative_intensity": 10, "raman_active": false, "kinetic_energy": "Fe 43%, Sr 38%, O 19%"}, {"frequency_cm-1": 227, "symmetry": "A1g", "relative_intensity": null, "raman_active": true, "kinetic_energy": "Sr 66%, Fe 26%"}, {"frequency_cm-1": 231, "symmetry": "Eu (⊥ c)", "relative_intensity": 6, "raman_active": false, "kinetic_energy": "O 67%, Fe 28%"}, {"frequency_cm-1": 253, "symmetry": "Eg", "relative_intensity": null, "raman_active": true, "kinetic_energy": "O 80%, Fe 16%"}, {"frequency_cm-1": 258, "symmetry": "B1g", "relative_intensity": null, "raman_active": true, "kinetic_energy": "O 100%"}, {"frequency_cm-1": 258, "symmetry": "B2u", "relative_intensity": null, "raman_active": false, "kinetic_energy": "O 100%"}, {"frequency_cm-1": 276, "symmetry": "A1g", "relative_intensity": null, "raman_active": true, "kinetic_energy": "F 96%"}, {"frequency_cm-1": 284, "symmetry": "A2u (∥ c)", "relative_intensity": 27, "raman_active": false, "kinetic_energy": "F 58%, Sr 27%"}, {"frequency_cm-1": 326, "symmetry": "Eu (⊥ c)", "relative_intensity": 100, "raman_active": false, "kinetic_energy": "O 76%, Fe 22%"}, {"frequency_cm-1": 326, "symmetry": "Eg", "relative_intensity": null, "raman_active": true, "kinetic_energy": "O 76%, Fe 22%"}, {"frequency_cm-1": 428, "symmetry": "A2u (∥ c)", "relative_intensity": 8, "raman_active": false, "kinetic_energy": "O 71%, Fe 18%"}, {"frequency_cm-1": 467, "symmetry": "A1g", "relative_intensity": null, "raman_active": true, "kinetic_energy": "O 86%"}, {"frequency_cm-1": 583, "symmetry": "Eu (⊥ c)", "relative_intensity": 60, "raman_active": false, "kinetic_energy": "O 94%", "motion": "stretches Fe–O"}, {"frequency_cm-1": 583, "symmetry": "Eg", "relative_intensity": null, "raman_active": true, "kinetic_energy": "O 94%", "motion": "stretches Fe–O"}, {"frequency_cm-1": 625, "symmetry": "A1g", "relative_intensity": null, "raman_active": true, "kinetic_energy": "O 85%", "motion": "stretches Fe–O"}, {"frequency_cm-1": 625, "symmetry": "A2u (∥ c)", "relative_intensity": 14, "raman_active": false, "kinetic_energy": "O 88%", "motion": "stretches Fe–O"}]}, "structure": {"origin_choice": 2, "cell": {"a": 3.865, "c": 13.154}, "sites": [["Sr", "2c", 0.25, 0.25, 0.1045], ["Sr", "2c", 0.25, 0.25, 0.3771], ["Fe", "2c", 0.25, 0.25, 0.7719], ["O", "2c", 0.25, 0.25, 0.9174], ["O", "4f", 0.75, 0.25, 0.2544], ["F", "2c", 0.25, 0.25, 0.5658]], "relaxed_in": "r²SCAN+U (U = 2.5 eV on Fe)", "starting_structure": "a measured one from the Crystallography Open Database"}, "ground_state": {"method": "r²SCAN+U", "program": "dft", "energy_above_hull_meV_per_atom": 3, "magnetic_order": "antiferromagnetic"}, "notes_on_the_results": {"notes": ["The Born charges, as means over directions and each element's atoms, are 2.42 for Sr, 3.37 for Fe, −2.26 for O and −1.45 for F."]}, "run_times": {"this_property": ["r²SCAN+U finite-difference Γ-point phonons with their ground state (28 atoms, 36 k-points, spin-polarised): 18 min on 16 vCPUs (AMD EPYC).", "r²SCAN+U single point with Berry-phase polarisation, 19 runs (28 atoms, 108 k-points, spin-polarised): 2.5 to 5.1 min each on 16 vCPUs (AMD EPYC), summing to 76 min.", "HSE06 single point (28 atoms, 16 k-points, spin-polarised): 51 s on 16 vCPUs (AMD EPYC).", "HSE06 DFPT permittivity and Born charges with their ground state (28 atoms, 16 k-points, spin-polarised): 16 min on 32 vCPUs (AMD EPYC).", "Together these used 34 vCPU-hours."]}}